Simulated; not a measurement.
{"formula": "Cr2Fe5", "space_group": "I4/mmm", "property": "altermagnetism and spin splitting", "method": {"name": "r²SCAN", "program": "dft", "known_error": "Its classing of a given order agreed with a second analysis for all 137 antiferromagnets in our tests, so it is as sure as the calculated order and structure."}, "notes": ["The remaining notes are on the crystal's structure and ground state.", "r²SCAN puts the magnetic metals Cr, Fe and Co too low in energy beside many of their compounds, so one that has been made can seem unstable, most of all where that element is among its competing phases.", "r²SCAN can give a metal moments that are too large, or that the real one lacks, and can choose the wrong order."], "values": {"is_altermagnet": false, "largest_spin_moment_within_a_sphere_μB": 2.83}, "structure": {"cell": {"a": 2.891, "c": 20.229}, "sites": [["Cr", "4e", 0, 0, 0.2866], ["Fe", "2a", 0, 0, 0], ["Fe", "4e", 0, 0, 0.1384], ["Fe", "4e", 0, 0, 0.4296]], "relaxed_in": "r²SCAN", "starting_structure": "a calculated one from the Alexandria database"}, "ground_state": {"method": "r²SCAN", "program": "dft", "energy_above_hull_meV_per_atom": 78, "magnetic_order": "antiferromagnetic"}, "notes_on_the_results": {"notes": ["In the calculated order, spins are parallel out to 2.49 Å, and opposed in all of the Cr–Cr pairs at 2.52 Å and in all of the Cr–Fe2 pairs at 2.55 Å. An element's sites are numbered as they come in the structure. The real crystal's pattern can be another.", "It isn't an altermagnet, since a translation takes one spin's atoms to the other's, which makes the two spins' bands the same at every k-point. None of the orders that were searched is one."]}}